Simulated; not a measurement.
{"defect": "a dangling bond on Ga, backed by two As and one O", "passivant": "Br", "place": "0.4 Å into the In₀.₅Ga₀.₅As from interface 1, the upper cation-terminated (001) face of In₀.₅Ga₀.₅As under Al₂O₃", "stack": "Al₂O₃ on cation-terminated In₀.₅Ga₀.₅As(001)", "series": ["one dangling bond's passivants (at H114, a dangling bond on Ga, backed by two As and one O) in a stack of Al₂O₃ on cation-terminated In₀.₅Ga₀.₅As(001), by the passivant"], "model": "The clean cell has 262 atoms and is 11.8 × 11.7 Å in the plane. It repeats 19 Å of In₀.₅Ga₀.₅As and 13 Å of amorphous Al₂O₃, with no vacuum. The cell is a periodic stack of 19 Å of In₀.₅Ga₀.₅As(001), at its own r²SCAN lattice in the plane, and 13 Å of amorphous Al₂O₃, of about 3.2 g/cm³. The alloy is ordered, with In and Ga in alternate planes that are normal to the interface. The channel's two faces have 19 In–O, 14 Ga–O and 2 Ga–H bonds. The film has just enough oxygen to close every shell. The learned potentials NEP89 and PET-MAD melted the film and cooled it over about 140 ps, with restraints that kept the faces' chosen bonds, the layers and a small dipole, and kept it from crystallising. It was chosen from several such quenches for a clean gap and a weak field in the channel, in r²SCAN. r²SCAN made and undid 12 defects in it, to let it settle, and relaxed its atoms and its period. A real interface has many local structures, and this is only one model. The disorder of so small a cell leaves a built-in field of about 0.5 V/nm in the film, in HSE06, which shifts its levels with depth.", "method": "Plane-wave PAW DFT in our DFT code, with waves that fade out about a cutoff of 510 eV and end at 561, the one k-point (¼, ¼, ¼) and 0.01 eV of Gaussian smearing. The meta-GGA r²SCAN and the screened hybrid HSE06 each relaxed all the atoms, at a fixed lattice. The learned potential PET-MAD, which knows no charge, relaxed 10 starts of the bare defect and 40 with the passivant, and proposed their forms. Rough neutral single points, and then the relaxed states' orbitals, suggested which charges could be stable with the Fermi level between about -1.6 and 2.5 eV on HSE06's scale below. No charge past ±4 was tried, nor past ±2 in a cell that differs from the clean one only by an O atom or an added H. r²SCAN relaxed the likeliest forms, and any that were built by rule, with the charge +1, 0 or −1 when bare and +4, +3, +2, +1, 0, −1 or −2 with the passivant. In each charge that the passivated one held, it also relaxed any new form among the lowest two that another learned potential found from those forms and 32 or more distortions. For the passivated defect that search had two rounds, whose starts and forms are counted together, repeats included. The second had more and other distortions, and handed up to twice as many forms to r²SCAN. HSE06 relaxed the lowest of them, and further starts. Each charge's lowest state was then solved again with a free spin and a search for lower electronic states. A charge counts only if it stays at the defect, and its periodic images are removed by this study's own solution of Komsa and Pasquarello's model for layered dielectrics. The single points are only of the charges that HSE06 holds. So small a cell can't show a shallow level. A layer's band edges are calculated apart, in the same functional on a k-mesh, and lined up by the potential at its inner atoms. They are the bulk material's, and lack a thin layer's confinement, though a monolayer's are those of the lone sheet. A crystal's have r²SCAN's shift from spin–orbit coupling, which nothing else has, and a glass's lie in the tails of its bands. No energy has vibrations or temperature.", "known_errors": "Against 10 measured activation energies of H₂'s reaction with dangling bonds and of the H's loss, with zero-point terms, HSE06 was 0.35 eV off on average (16% of their size). That missed our marks, but beat predicting no change between like cases. The others' mean misses were: HISS 0.36 eV (17%), r²SCAN 0.39 eV (18%). At the Si and Ge of a channel, its barriers counted from H₂ in the gas were on average 0.33 eV too low (21%), and its energies to free an H atom 0.48 eV too high (18%). Some of the measured barriers count from H₂ dissolved in the oxide, which could move that first error by 0.1 eV (6%) either way. Those are all in Si, SiGe, SiC or SiO₂, and no other material's, passivant's or step's energy was checked. r²SCAN's anharmonic X–H stretches were on average 2.6% from 12 measured ones, some of them on free surfaces. That failed our check, as it did no better between like cases than predicting no change. Against 10 measured levels of dangling bonds at Si and SiC under SiO₂, HSE06 was 0.58 eV off on average (28% of the gap). That failed our check, as it did no better between like cases than predicting no change. On Si its +1/0 levels were on average 0.31 eV too low (28%), and its 0/−1 levels 0.13 eV too high (12%). On SiC those of a C adatom over a second-layer C, which may not be the measured centre, were 2.01 eV too high (62%). Against 46 measured levels of main-group defects in bulk crystals, placed in the middle of such stacks' channels, HSE06 gave a value for 43, and was 0.13 eV off on average (7% of the gap). That missed our marks, but beat predicting no change between like cases. Against 24 measured levels of transition metals placed likewise, HSE06 was 0.18 eV off on average (13% of the gap). That passed our check. Against 9 measured levels in insulators, which are less surely assigned, HSE06 gave a value for 7, and was 0.54 eV off on average (8% of the insulator's calculated gap), mostly too low. That missed our marks, but beat predicting no change between like cases. Against 36 measured valence offsets at insulators, HSE06 was 0.73 eV off on average (36% of their size), mostly too low. That missed our marks, but beat predicting no change between like cases. HSE06's isotropic hyperfine couplings were a median of 22% from 9 measured ones. That missed our marks, but beat predicting no change between like cases. This stack's HSE06 barrier for holes from In₀.₅Ga₀.₅As into amorphous Al₂O₃, as a mean over its interfaces, is 0.50 eV (19%) under one laboratory's measurement. This stack's HSE06 barrier for electrons from the valence edge of In₀.₅Ga₀.₅As into amorphous Al₂O₃, as a mean over its interfaces, is 0.08 eV (2%) under the median of 2 laboratories' measurements. A 4×4 k-mesh moved r²SCAN's formation energies of seven defects by up to 0.03 eV (about 1%) in a stack on Si that is 12 Å wide, and a Si vacancy's by 0.18 eV (about 5%) in one of 11 Å. The search for forms had one round unless the method says two, and it can miss a lower one, above all in a glass. After one round, a harder search put some charge over 0.1 eV lower in r²SCAN in 18 of 70 random defects, by 0.55 eV on average (19% of those formation energies) and up to 1.3. After two, a third round did so in 8 of 50 others, by 0.47 eV on average (23% of those formation energies) and up to 1.0. A state with fewer than two unpaired electrons had our DFT code's light search for lower electronic states, and its standard one lowered none of 180 such states. In 139 defects, VASP's r²SCAN levels on the same structures differed by 0.02 eV on average (0.8% of the first layer's HSE06 gap). In 73 cases drawn at random, a wider search from another seed found a passivated form over 0.1 eV lower in r²SCAN for 21, by up to 3.44 eV (74% of its binding energy). In 69 cases, VASP's r²SCAN binding energy on the same structures differed by 0.03 eV on average (0.5%).", "notes": ["The stack was built round an H atom at this site, so a larger passivant may have less room than one that was there as the insulator grew.", "In each charge the search preferred forms in which the passivant stays as a cap on that atom. One with other bonds can be lower.", "Bare: At a level outside the gap of In₀.₅Ga₀.₅As, one of the two charges would in time give its carrier to those bands. It stays at the defect here, since this thin cell's gap is wider or its own atoms hold it.", "With the passivant: Other charges were tried only in r²SCAN, which gave none that HSE06 took up. This cell can't show a shallow level."], "conventions": "Edges, levels and orbitals count from each functional's own valence edge of In₀.₅Ga₀.₅As, where that layer comes nearest to the bare defect. A built-in field makes that edge vary with depth, which moves any energy that changes the charge. A binding energy is what it takes to remove the passivant, and a reaction energy is negative where passivation gives energy off. An energy at an edge or at mid-gap has the Fermi level there in In₀.₅Ga₀.₅As, and each defect in its lowest held charge. Atoms keep their numbers in the clean stack, added ones follow those, and z runs across the layers. Each near atom is at its periodic image nearest the defect, so a bond may cross the cell's edge. An IAO charge is an atom's charge in our DFT code's intrinsic atomic orbitals.", "band_edges_eV": {"HSE06": {"In₀.₅Ga₀.₅As": {"valence": 0.0, "conduction": 0.52}, "amorphous Al₂O₃": {"valence": -2.36, "conduction": 3.07}}, "HISS": {"In₀.₅Ga₀.₅As": {"valence": 0.0, "conduction": 0.84}, "amorphous Al₂O₃": {"valence": -2.87, "conduction": 3.64}}, "TASK": {"In₀.₅Ga₀.₅As": {"valence": 0.0, "conduction": 0.83}, "amorphous Al₂O₃": {"valence": -1.9, "conduction": 4.22}}, "r²SCAN": {"In₀.₅Ga₀.₅As": {"valence": 0.0, "conduction": 0.19}, "amorphous Al₂O₃": {"valence": -1.74, "conduction": 2.63}}, "G₀W₀ from HSE06, in the bulk crystal, on HSE06's scale, with no like correction to the defect's levels": {"known_error": "G₀W₀'s edges aren't shown to be better than the hybrids'. It has no vertex terms or vibrations, its gap of Si is 1.41 eV, or 26% over the 1.12 measured at room temperature, and a start from r²SCAN made seven crystals' gaps 6 to 15% narrower.", "In₀.₅Ga₀.₅As": {"valence": -0.53, "conduction": 0.14}}}, "binding_energy_eV": {"against a free Br atom": {"with both in charge 0": {"HSE06": 3.31, "HISS": 3.42, "r²SCAN": 3.52}, "at the valence edge": {"HSE06": 2.46, "HISS": 2.41, "r²SCAN": 2.96}, "at mid-gap": {"HSE06": 2.72, "HISS": 2.83, "r²SCAN": 3.06}, "at the conduction edge": {"HSE06": 2.98, "HISS": 3.25, "r²SCAN": 3.15}}}, "reaction_energy_at_mid-gap_eV": {"exchanging atoms with Br₂ molecules": {"HSE06": -1.58, "HISS": -1.77, "r²SCAN": -1.91}, "from HBr, giving off 1/2 H₂": {"HSE06": -1.04, "HISS": -1.2, "r²SCAN": -1.38}}, "effect on the gap of In₀.₅Ga₀.₅As": {"bare, it has the charge +1 across the gap, as a fixed charge or an ionised donor; with the passivant, it is neutral across the gap": ["HSE06", "HISS", "r²SCAN"]}, "lowest_held_charges_as_the_Fermi_level_rises_through_that_gap": {"bare": {"HSE06": ["+1"], "HISS": ["+1"], "TASK": ["+1", "0"], "r²SCAN": ["+1"]}, "passivated": {"HSE06": ["0"], "HISS": ["0"], "r²SCAN": ["0"]}}, "charge_transition_levels_eV": {"bare": {"+1/0": {"HSE06": 0.85, "HISS": 1.01, "TASK": 0.64, "r²SCAN": 0.56}, "0/−1": {"HSE06": 0.95, "HISS": 1.18, "TASK": 0.98, "r²SCAN": 0.73}}, "passivated": "No deep level was found."}, "agreement_of_the_functionals": {"spread_of_the_binding_energy_at_mid-gap": "0.34 eV, or 12% of HSE06's binding energy", "all_give_the_reaction_with_the_elements_one_sign": true, "all_give_one_effect_on_the_gap": true}, "bare_at_mid-gap_in_HSE06": [{"charge": "+1", "net_spin_moment_mu_B": 0, "atoms": [{"atom": "Ga102", "bonds_angstrom": {"O108": 1.83, "As94": 2.405, "As93": 2.49}, "bond_angles_degrees": [114.0, 115.5, 127.2], "iao_charge": 0.63, "iao_charge_in_the_clean_stack": 0.43}], "largest_move_of_a_host_atom_angstrom": {"within 5 Å": 0.49, "beyond": 0.04}, "included_correction_for_periodic_images_eV": 0.05}], "passivated_in_HSE06": [{"charge": "0", "net_spin_moment_mu_B": 0, "atoms": [{"atom": "Br263", "bonds_angstrom": {"Ga102": 2.43}, "iao_charge": -0.15}, {"atom": "Ga102", "bonds_angstrom": {"O108": 1.887, "Br263": 2.43, "As94": 2.45, "As93": 2.528}, "bond_angles_degrees": [87.7, 106.0, 111.3, 112.8, 113.2, 125.1], "iao_charge": 0.51, "iao_charge_in_the_clean_stack": 0.43}], "new_bonds_angstrom": {"Ga102–Br263": 2.43}, "largest_move_of_a_host_atom_angstrom": {"within 5 Å": 0.25, "beyond": 0.09}, "included_correction_for_periodic_images_eV": 0.0, "near_atoms_angstrom": {"Ga102": [-0.47, -0.93, -0.63], "Br263": [0.47, 0.93, 0.63], "O108": [-1.31, -2.21, 0.46], "As93": [-1.67, 0.79, -2.05], "As94": [1.21, -2.15, -1.94], "O182": [-0.56, -0.71, 3.09], "Al241": [-1.11, -2.3, 2.3], "O231": [2.35, -1.27, 2.37], "Al147": [1.18, -0.48, 3.48], "In103": [-2.77, 2.68, -0.63], "In99": [3.09, 2.39, -0.11], "O115": [-3.05, 2.04, 1.35], "O111": [3.57, 0.87, 1.37], "As96": [1.21, 3.7, -1.8], "O155": [1.87, 1.13, 3.81], "In101": [-3.09, -3.38, -0.16], "O184": [2.67, 3.18, 2.04], "Al202": [3.22, 1.75, 2.83], "Ga86": [-0.21, -3.44, -3.54]}}], "higher_forms_with_the_passivant": {"charge 0": {"HSE06": [{"eV_higher": 0.08, "net_spin_moment_mu_B": 0, "new_bonds_angstrom": {"In99–O137": 2.3, "Ga102–Br263": 2.38}, "broken_bonds_angstrom": {"As96–In99": 3.51}}], "r²SCAN": [{"eV_higher": 0.1, "net_spin_moment_mu_B": 0, "new_bonds_angstrom": {"In99–O137": 2.37, "Ga102–Br263": 2.39}, "broken_bonds_angstrom": {"As96–In99": 3.42}}]}}, "charges_tried_and_not_held_with_the_passivant": {"r²SCAN": {"+4": "a hole lay in the stack's own filled states, wholly or in part", "+3": "a hole lay in the stack's own filled states, wholly or in part", "+2": "a hole lay in the stack's own filled states, wholly or in part", "+1": "a hole lay in the stack's own filled states, wholly or in part", "−1": "an electron lay in the stack's own empty states, wholly or in part", "−2": "the charge or a change of bonds went elsewhere in the stack"}}, "run_times": ["r²SCAN relaxation in our DFT code, 6 runs (261 to 262 atoms): 158 to 300 s each on 16 vCPUs (AMD EPYC).", "search of the defect's forms with the learned potential PET-MAD, 3 runs (261 to 262 atoms): 97 to 201 s each on 16 vCPUs (AMD EPYC, Intel Xeon).", "r²SCAN single point with a search for lower states in our DFT code, 4 runs (261 to 262 atoms): 114 to 268 s each on 32 vCPUs (AMD EPYC).", "r²SCAN rough single points on the proposed forms in our DFT code, 3 runs (261 to 262 atoms): 39 to 151 s each on 16 vCPUs (AMD EPYC, Intel Xeon).", "HSE06 relaxation in our DFT code, 4 runs (261 to 262 atoms): 266 to 471 s each on 32 vCPUs (AMD EPYC).", "HSE06 single point with a search for lower states in our DFT code, 4 runs (261 to 262 atoms): 55 to 105 s each on one H200.", "HSE06 relaxation in our DFT code (261 atoms): 43 s on one H200.", "HISS single point with a search for lower states in our DFT code, 3 runs (261 atoms): 72 to 185 s each on one H200.", "HISS single point with a search for lower states in our DFT code, 2 runs (262 atoms): 73 to 74 s each on one H100.", "TASK single point with a search for lower states in our DFT code, 4 runs (261 to 262 atoms): 114 to 194 s each on 32 vCPUs (AMD EPYC).", "r²SCAN relaxation in our DFT code, 14 runs (262 atoms): 15 to 31 s each on one H100.", "relaxations with a learned potential, and not DFT, 2 runs (262 atoms): 6 to 18 s each on one shared H100.", "r²SCAN single point with a search for lower states in our DFT code (262 atoms): 15 s on one H100.", "HSE06 relaxation in our DFT code, 2 runs (262 atoms): 22 to 24 s each on one H100.", "HSE06 single point with a search for lower states in our DFT code (262 atoms): 69 s on one H100."]}